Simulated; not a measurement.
{"formula": "Mg3Al2Se6", "space_group": "R3", "property": "large polarons", "method": {"name": "r²SCAN+rVV10, by Fröhlich's model and Feynman's solution of it, from the band masses, the Born charges and the vibrations at Γ, with the response to a field in r²SCAN", "program": "dft", "known_error": "In our tests on six simple semiconductors and halides, the electrons' coupling lay within 20% of the value that follows from measurements in five (listed by Devreese, arXiv:cond-mat/0004497) and was half of it in CuCl (whose measured phonon we took from memory), and holes, edges of d or f bands and compounds of Pb, Bi or Po weren't tested."}, "notes": ["Spin–orbit coupling is left out. Where an edge is made of the levels of Se, other than s levels, it can change that carrier's mass severalfold, and the other values change with the mass.", "Masses are in electron masses, at the polar phonons' energy from each band edge, and α is the Fröhlich coupling. The model leaves out short-range forces, which can trap a carrier whatever its α.", "Here k is in the reciprocal vectors of the cell that is given.", "The remaining notes are on the crystal's structure and ground state.", "The gap in r²SCAN+rVV10 is typically 20 to 30% too narrow, by our tests."], "values": {"electron_frohlich_coupling": 0.744, "electron_polaron_binding_meV": 29, "electron_polaron_mass_m_e": 0.29, "hole_frohlich_coupling": 2.14, "hole_polaron_binding_meV": 86, "hole_polaron_mass_m_e": 2.7, "mean_longitudinal_polar_phonon_meV": 39}, "structure": {"cell": {"a": 7.109, "c": 19.646}, "sites": [["Mg", "9b", 0.0048, 0.3133, 0], ["Al", "3a", 0, 0, 0.1686], ["Al", "3a", 0, 0, 0.5046], ["Se", "3a", 0, 0, 0.2907], ["Se", "3a", 0, 0, 0.6276], ["Se", "3a", 0, 0, 0.9449], ["Se", "9b", 0.0251, 0.3348, 0.1315]], "relaxed_in": "r²SCAN+rVV10", "starting_structure": "a calculated one, made by putting other elements into a structure from the Materials Project or the Crystallography Open Database and relaxing it with the learned potential PET-OMat"}, "ground_state": {"method": "r²SCAN+rVV10", "program": "dft", "energy_above_hull_meV_per_atom": 49, "magnetic_order": "none"}, "notes_on_the_results": {"notes": ["ε∞ is 4.65 and ε₀ is 7.25, and 1/ε∞ − 1/ε₀, as a mean over directions, is 0.0772. The longitudinal polar modes that screen most lie between 33 and 49 meV.", "Electrons, at Γ: the conductivity mass is 0.26, and α uses ⟨√m⟩² = 0.25. Summed over the polar modes, α is 0.74, and with a mean phonon of 39 meV the length √(ħ/2mω) is 19.7 Å. The polaron is bound by 29.2 meV, and its mass is 0.29.", "Holes, at a point near k = (0.23, −0.11, 0.02): the conductivity mass is 1.5, and α uses ⟨√m⟩² = 2.1. Summed over the polar modes, α is 2.14, and with a mean phonon of 39 meV the length √(ħ/2mω) is 6.8 Å. The polaron is bound by 85.8 meV, and its mass is 2.7. With the band's anisotropy, the coupling adds to the polaron's mass, to first order, as α = 2.98 would in a round band. By direction and band, the masses run from about 0.65 to 7.2 or more, so one mass stands for them only roughly. At Γ the valence bands are within 0.04 eV of this edge, which a parabola with that conductivity mass wouldn't be, so the holes' values are rough.", "Each band within 0.12 eV of an edge is calculated out to 0.4 Å⁻¹ from it, and interpolated smoothly between the calculated directions. The conductivity mass is from the carriers' mean squared speed in those bands, by Boltzmann's weights. Their kT is set to two fifths of the phonons' energy, so that a parabolic band's current would be carried at that energy.", "For the coupling and the range of masses, a band is taken as a parabola in each direction, which understates α and the polaron's mass where it flattens further out. Where it doesn't reach the phonons' energy, the parabola is fitted where it comes nearest to that, and is rough. In the coupling, a split-off band counts by its Boltzmann factor at 300 K, or is left out if it's over 0.04 eV away and flat in some direction. A polaron's mass is the conductivity mass times the factor that Feynman's whole solution gives for the ellipsoid that best fits its band."]}, "run_times": {"this_property": ["r²SCAN+rVV10 finite-difference Γ-point phonons with their ground state (11 atoms, 4×4×4 k-mesh): 3.2 min on 4 vCPUs (AMD EPYC 9R45).", "r²SCAN DFPT permittivity and Born charges with their ground state (11 atoms, 4×4×4 k-mesh, further k-points of its own for the field's response): 78 s on 4 vCPUs (Intel Xeon 6975P-C).", "r²SCAN+rVV10 single point with band energies, 3 runs (11 atoms, 50 k-points): from 22 s (bands at 1 k-point) to 2.0 min (bands at 393 k-points) on 4 vCPUs (Intel Xeon), summing to 3.0 min.", "Together these used 30 vCPU-minutes."]}}